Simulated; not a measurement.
{"formula": "C4H10Co2Cs2O12P4", "space_group": "P2_1/c", "property": "magnetic ordering temperature, exchange couplings and magnons", "method": {"name": "r²SCAN+rVV10 fit to collinear orders' energies, with a classical Monte Carlo", "program": "The DFT code and UppASD 6.0.2", "known_error": "On insulators in our tests, it came within a quarter of the measured ordering temperature for 8 of 17, and was mostly too high."}, "notes": ["These values belong to the calculated collinear order, which may well not be the real one, and another order would have others.", "The couplings are from the energies of collinear orders, with the relaxed crystal held. 14 runs were made, in cells of up to 136 atoms. The k-meshes have 8 to 12 points.", "The model leaves out anisotropy, which can hold a collinear order against a small gain.", "The Curie–Weiss temperature is much rougher than an ordering temperature, and can have the wrong sign where couplings compete.", "A coupling's neighbours are the number of such pairs that an atom of its first site has, on average.", "With the same couplings, quantum spins S would have mean-field and Curie–Weiss temperatures (S + 1)/S times as large as these classical ones.", "The remaining notes are on the crystal's structure and ground state.", "Without a U, the gap in r²SCAN+rVV10 of a compound with moments on an open d shell can be several times too narrow.", "r²SCAN+rVV10 can choose the wrong magnetic order, or give one to a crystal that really has none."], "caution": "Some of these results are doubtful; see the notes after them.", "values": {"neel_temperature_K": 4.2, "mean_field_temperature_K": 18, "curie_weiss_temperature_K": -18, "model_keeps_the_order": false, "magnon_bandwidth_meV": null, "mean_spins_with_what_they_induce_μB": {"Co": 3.0}, "chief_couplings": [{"pair": "Co–Co", "distance_Å": 5.41, "neighbours": 2, "spins": "opposed", "J_meV": -0.09}, {"pair": "Co–Co", "distance_Å": 6.29, "neighbours": 2, "spins": "opposed", "J_meV": -2.27}, {"pair": "Co–Co", "distance_Å": 6.74, "neighbours": 2, "spins": "opposed", "J_meV": 0.0}, {"pair": "Co–Co", "distance_Å": 7.23, "neighbours": 1, "spins": "parallel", "J_meV": -0.01}, {"pair": "Co–Co", "distance_Å": 7.97, "neighbours": 1, "spins": "parallel", "J_meV": -0.01}]}, "structure": {"cell": {"a": 8.115, "b": 9.591, "c": 10.765, "beta": 101.35}, "sites": [["Cs", "4e", 0.2425, 0.0718, 0.4154], ["Co", "4e", 0.2513, 0.7229, 0.1689], ["H", "4e", 0.0456, 0.5451, 0.6398], ["H", "4e", 0.1593, 0.0267, 0.9459], ["H", "4e", 0.2462, 0.1935, 0.717], ["H", "4e", 0.3852, 0.6216, 0.4424], ["H", "4e", 0.3962, 0.1143, 0.0512], ["C", "4e", 0.0315, 0.5124, 0.4386], ["C", "4e", 0.491, 0.5503, 0.4435], ["P", "4e", 0.0243, 0.6933, 0.3918], ["P", "4e", 0.4597, 0.0392, 0.7935], ["O", "4e", 0.0714, 0.7009, 0.2609], ["O", "4e", 0.1573, 0.2413, 0.1163], ["O", "4e", 0.1478, 0.7221, 0.9897], ["O", "4e", 0.3204, 0.1472, 0.8024], ["O", "4e", 0.3762, 0.6085, 0.7216], ["O", "4e", 0.4058, 0.5634, 0.1843]], "relaxed_in": "r²SCAN+rVV10", "starting_structure": "a measured one from the Crystallography Open Database"}, "ground_state": {"method": "r²SCAN+rVV10", "program": "dft", "energy_above_hull_meV_per_atom": 50, "magnetic_order": "antiferromagnetic"}, "notes_on_the_results": {"notes": ["They are fitted to E = −Σ J e·e over pairs of unit vectors, so a positive J favours parallel spins. There are 7 couplings, out to 8.0 Å, which take in those of longer bonds. Of the couplings, 2 are too small to tell from none, and taken as none. The fit misses the energies by 0.00 meV per spin, where those energies span 4.7 meV per spin.", "All of one atom's couplings add up to: Co +4.71 meV. In such a sum each counts as positive where it favours this order. In the model, parallel spins lie 4.7 meV per spin above this order, with the structure held.", "Cooled in UppASD, the model ends in another collinear order, 0.01 meV per spin below this order. That gain is 0.5% of the cooled state's energy. In that state the Co–Co pairs at 6.74 Å that are opposed in this order have a mean cosine of +1.00, and the Co–Co pairs at 7.23 Å that are parallel in this order have a mean cosine of −1.00.", "In a classical Monte Carlo (UppASD) the cooled state orders at 4.2 K, against 18 K in mean field. That state isn't the collinear order that was calculated, but is nearly level with it and has no net moment either, so its temperatures are taken for the crystal's. In one direction its order has next to no stiffness, since its layers or chains are hardly coupled or since couplings cancel, and a lone layer or chain of such spins never quite orders. So the Monte Carlo's figure is only an estimate: the temperature at which the order spreads across the finite sample that was simulated, or across one of its layers. Whether and where the real crystal orders would depend on its anisotropy and on quantum fluctuations, which are left out."]}, "run_times": {"this_property": ["r²SCAN+rVV10 single point, 14 runs (spin-polarised): from 18 s (68 atoms, 12 k-points) to 47 s (136 atoms, 8 k-points) on 16 vCPUs (AMD EPYC), summing to 8.1 min.", "UppASD, classical Heisenberg Monte Carlo temperature scan with the model's ground state (4 spins and 16 couplings per cell, supercells of some thousands of spins): 34 s on 16 vCPUs (AMD EPYC).", "Together these used 2.3 vCPU-hours."]}}